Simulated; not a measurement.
{"formula": "CrTi2V3(PO4)6", "space_group": "P1", "property": "Bader charges", "method": {"name": "r²SCAN+U (U = 1 eV on Cr, 1.4 eV on Ti and 1 eV on V), with Bader's analysis of the density", "program": "our DFT code", "known_error": "In our tests on over 100 crystals, our DFT code's and VASP's mean charges of an element differed by 0.01 e in the median, and by about 0.3 e at most, in perchlorates, where our DFT code's match a calculation with all the electrons."}, "notes": ["A Bader charge is not an oxidation state: in a salt it's usually smaller, and in an alloy it also counts how the atoms share the space.", "Our own script averages the atoms' charges, and gives any maximum of the density on a bond between two like atoms of a non-metal or metalloid to those atoms.", "The remaining notes are on the crystal's structure and ground state.", "In our tests on oxides, the gap in r²SCAN with a U missed measured ones by 0.5 eV on average, and was about as often too wide as too narrow.", "r²SCAN+U can choose the wrong magnetic order, or give one to a crystal that really has none.", "With a U, an order of the d orbitals can distort a crystal far more than it really does."], "caution": "The crystal's structure or ground state is in some doubt; see the notes after the results.", "values": {"mean_charges_e": {"Cr": 2.0, "Ti": 2.16, "V": 2.06, "P": 3.9, "O": -1.5}, "mean_basin_volumes_Å3": {"Cr": 7.6, "Ti": 9.0, "V": 7.9, "P": 2.8, "O": 15.0}}, "structure": {"cell": {"a": 8.3, "b": 8.392, "c": 8.404, "alpha": 61.38, "beta": 61.97, "gamma": 61.95}, "sites": [["Cr", "1a", 0, 0, 0], ["Ti", "1a", 0.143, 0.1395, 0.1425], ["Ti", "1a", 0.6412, 0.6404, 0.6409], ["V", "1a", 0.2849, 0.2806, 0.2812], ["V", "1a", 0.4969, 0.5001, 0.5011], ["V", "1a", 0.7845, 0.7803, 0.7816], ["P", "1a", 0.0976, 0.683, 0.3884], ["P", "1a", 0.1831, 0.6021, 0.8927], ["P", "1a", 0.3898, 0.0971, 0.6858], ["P", "1a", 0.6012, 0.8882, 0.1818], ["P", "1a", 0.6855, 0.3887, 0.0993], ["P", "1a", 0.8906, 0.1829, 0.6003], ["O", "1a", 0.0334, 0.6392, 0.8145], ["O", "1a", 0.0459, 0.2, 0.3974], ["O", "1a", 0.0823, 0.8867, 0.2336], ["O", "1a", 0.141, 0.5301, 0.3171], ["O", "1a", 0.1415, 0.7561, 0.9624], ["O", "1a", 0.1962, 0.3991, 0.0487], ["O", "1a", 0.2357, 0.0776, 0.8891], ["O", "1a", 0.249, 0.646, 0.4648], ["O", "1a", 0.3192, 0.1372, 0.5306], ["O", "1a", 0.3888, 0.5841, 0.7411], ["O", "1a", 0.3946, 0.0413, 0.1975], ["O", "1a", 0.4596, 0.252, 0.6492], ["O", "1a", 0.5337, 0.313, 0.1363], ["O", "1a", 0.5448, 0.8946, 0.7029], ["O", "1a", 0.5825, 0.7336, 0.3861], ["O", "1a", 0.6423, 0.8153, 0.0309], ["O", "1a", 0.6454, 0.4563, 0.2538], ["O", "1a", 0.6995, 0.5455, 0.8971], ["O", "1a", 0.7366, 0.3865, 0.5805], ["O", "1a", 0.7531, 0.9618, 0.1461], ["O", "1a", 0.8183, 0.0296, 0.6379], ["O", "1a", 0.8915, 0.2352, 0.0801], ["O", "1a", 0.8926, 0.6984, 0.5416], ["O", "1a", 0.9616, 0.1438, 0.7546]], "relaxed_in": "r²SCAN+U (U = 1 eV on Cr, 1.4 eV on Ti and 1 eV on V)", "starting_structure": "a calculated one from the Materials Project"}, "ground_state": {"method": "r²SCAN+U", "program": "our DFT code", "energy_above_hull_meV_per_atom": 49, "magnetic_order": "ferrimagnetic", "kind_of_order_is_decided_in_this_method": false}, "notes_on_the_results": {"notes": ["The remaining notes are on the crystal's structure and ground state.", "The crystal's relaxation began in space group R3 with 36 atoms in the primitive cell, and didn't keep that symmetry.", "The magnetic order is undecided, since the lowest states are too close to rank with confidence."]}, "run_times": {"this_property": ["Our DFT code, r²SCAN+U single point with Bader charges (36 atoms, 180 k-points, spin-polarised): 5.7 min on 16 vCPUs (AMD EPYC)."]}}